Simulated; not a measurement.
{"formula": "Ag2ZnF8", "space_group": "P4/mcc", "property": "orbital make-up of the electronic states", "method": {"name": "r²SCAN, with Löwdin's projections of the states", "program": "our DFT code", "known_error": "In our tests on 61 crystals, our DFT code and VASP agreed within 0.05 eV on a centre and 1 point on a share nine times in ten, but another choice of orbitals often changes a share by 10 to 60% of itself, and typically moves a centre by 0.1 eV, or by 0.3 for an early metal's d and 0.7 for a metal's p."}, "notes": ["Our DFT code projects the states on free atoms' orbitals, made orthogonal by Löwdin's method, and our own script averages over energy, so counts and shares are approximate.", "A shell's centre is the mean energy of the middle 80% of its filled states, over all its element's atoms, and its marks are the means around their 10% and 90% points. Its count includes its share of the bonds, so a formally empty shell has one too.", "What a shell has below the lowest energy that is counted, as in the 2s bands of N, O and F, is left out, so its count can be short.", "In our tests against measurement (in arXiv:1505.05245 and arXiv:2007.11150), r²SCAN put the d states of Zn and Cd 1.6 to 3.2 eV too high.", "Energies are from the valence-band top, and states are counted down to −12 eV, or −17 for Zn 3d. A shell may have gaps between its marks, so its centre is a mean and needn't be a level. Weight in a distant band can pull a mark far out, and the centre too.", "The shares of the highest filled and the lowest empty state are means over any states that are degenerate with them. Those within 0.3 eV can differ, since a flatter band nearby can outweigh that state.", "The rest of the states lies in shells that aren't named, such as most elements' outer s, or in no orbital, as between the atoms. Most metals' empty p shells aren't projected on, so their neighbours' counts and shares take in part of that weight.", "The remaining notes are on the crystal's structure and ground state.", "In our tests on oxides and fluorides of Cu or Ag that is beyond divalent, the gap in r²SCAN was typically 45 to 65% narrower than HSE06's, which may itself be too wide."], "structure": {"cell": {"a": 5.458, "c": 9.87}, "sites": [["Zn", "2a", 0, 0, 0.25], ["Ag", "4e", 0, 0.5, 0], ["F", "16n", 0.1559, 0.2953, 0.1341]], "relaxed_in": "r²SCAN", "starting_structure": "a guess, made by putting other elements into a known structure and scaling its cell"}, "values": {"filled_shells": {"Zn 3d": {"electrons_per_atom": 9.9, "centre_eV": -3.25, "lower_mark_eV": -4.5, "upper_mark_eV": -1.5}, "Ag 4d": {"electrons_per_atom": 8.9, "centre_eV": -2.99, "lower_mark_eV": -5.5, "upper_mark_eV": -0.5}, "F 2p": {"electrons_per_atom": 5.6, "centre_eV": -2.35, "lower_mark_eV": -5.0, "upper_mark_eV": -0.6}}, "shares_within_0.3_eV_of_the_valence_band_top_percent": {"F 2p": 60, "Ag 4d": 37, "Zn 3d": 1, "the rest": 2}, "shares_within_0.3_eV_of_the_conduction_band_bottom_percent": {"F 2p": 51, "Ag 4d": 45, "the rest": 4}, "shares_of_the_highest_filled_state_percent": {"F 2p": 61, "Ag 4d": 37, "Zn 3d": 1, "the rest": 2}, "shares_of_the_lowest_empty_state_percent": {"F 2p": 49, "Ag 4d": 44, "the rest": 6}}, "ground_state": {"method": "r²SCAN", "program": "our DFT code", "energy_above_hull_meV_per_atom": 28, "magnetic_order": "none"}, "notes_on_the_results": {"notes": ["The remaining notes are on the crystal's structure and ground state.", "The crystal lies 28 meV per atom above another structure of this formula, one built by analogy with a form of ZnAu₂F₈, in space group P2_1/c."]}, "run_times": {"this_property": ["Our DFT code, r²SCAN single point with density of states (22 atoms, 75 k-points, 600-point k-mesh for the density of states): 18 s on 16 vCPUs (AMD EPYC)."]}}